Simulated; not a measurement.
{"formula": "K2AgF4", "space_group": "P2_1/c", "property": "surface energy and band edges", "of": {"face": "(1 0 -2)", "termination": "K, with F at 0.19 Å and F at 0.70 Å beneath it as cut"}, "method": {"name": "r²SCAN on a slab, with HSE06 for the band edges that are marked so", "program": "dft", "known_error": "Magnets with a gap are untested, and on ten faces of other crystals ionisation energies were on average 0.8 eV too low in r²SCAN and 0.4 eV off in HSE06, and up to 1.7 and 1.1 too low."}, "notes": ["The slab was started in the crystal's magnetic order, and no other was tried at the face.", "The band edges are the crystal's own, and leave out the face's states in the gap.", "The moments are sizes, for each element's outermost atoms, however deep those lie. Each is within a sphere whose radius is about 0.4 of its atom's shortest bond, so a change in that bond at the face changes the value by that alone.", "The slab's atoms weren't shaken in DFT, so any distortion that orders the orbitals at the face may have been missed. In our tests with a U on six faces whose ions have a choice of orbitals, shaking lowered two surface energies, by 12 and 23%.", "The slab is bare and stoichiometric. A learned potential (PET-OMat) chose its cut and starting positions, from which r²SCAN relaxed it, with its middle held. A reconstruction may have been missed.", "The remaining notes are on the crystal's structure and ground state.", "r²SCAN can choose the wrong magnetic order, or give one to a crystal that really has none."], "caution": "The crystal's structure or ground state is in some doubt; see the notes after the results.", "values": {"surface_energy_J_per_m2": 0.21, "ionisation_energy_eV": 5.36, "electron_affinity_eV": 4.08, "ionisation_energy_hse06_eV": 6.46, "electron_affinity_hse06_eV": 3.47, "gap_at_face_eV": 1.16, "filled_surface_states_above_valence_top_eV": 0.11, "tensile_surface_stress_averaged_over_directions_N_per_m": 0.2, "outer_atoms_move_out_from_slab_middle_A": {"K": -0.05}, "moment_within_spheres_of_topmost_atoms_μB": {"Ag": 0.55}, "their_moment_within_spheres_in_the_crystal_μB": {"Ag": 0.56}}, "structure": {"cell": {"a": 3.75, "b": 10.12, "c": 6.388, "beta": 91.57}, "sites": [["K", "4e", 0.4829, 0.1822, 0.5827], ["Ag", "2a", 0, 0, 0], ["F", "4e", 0.0136, 0.6904, 0.6271], ["F", "4e", 0.4072, 0.0536, 0.2198]], "relaxed_in": "r²SCAN", "starting_structure": "a calculated one from the Materials Project", "slab": {"atoms": 112, "thickness_A": 19.7, "surface_cell": {"a": 9.72, "b": 10.12, "gamma": 90.0}}}, "ground_state": {"method": "r²SCAN", "program": "dft", "energy_above_hull_meV_per_atom": 0, "magnetic_order": "ferromagnetic", "kind_of_order_is_decided_in_this_method": false}, "notes_on_the_results": {"notes": ["The cut breaks 12.2 K–F (2.66 to 2.68 Å) bonds per nm², besides 4.1 Ag–F (2.72 Å) contacts, for the two new faces together.", "The remaining notes are on the crystal's structure and ground state.", "The magnetic order is undecided, since the lowest states are too close to rank with confidence.", "The gap depends on the order: in r²SCAN and on the same k-points, another state, with opposed spins and no net moment, has a gap that is 0.06 eV wider.", "Without a U, the gap in r²SCAN of a compound with moments on an open d shell can be several times too narrow."]}, "run_times": {"this_property": ["The learned potential PET-OMat, first guess at the structure, which DFT may not use (14 atoms): 8 s on 4 vCPUs (Intel Xeon).", "The learned potential PET-OMat, screening and relaxations of candidate slabs, 3 runs (at most 96 atoms): from 29 s (1 face) to 5.3 min (15 faces) on 16 vCPUs, summing to 6.9 min.", "r²SCAN relaxation in a fixed cell, 6 runs (spin-polarised, cell with vacuum): from 20 s (28 atoms, 15 k-points, 4 steps) to 2.4 min (112 atoms, 4 k-points, 3 steps) on 16 vCPUs, summing to 9.1 min.", "r²SCAN single point, 8 runs (spin-polarised, cell with vacuum): from 20 s (56 atoms, 4 k-points) to 3.5 min (112 atoms, 6 k-points) on 16 vCPUs, summing to 10 min.", "r²SCAN single point, 4 runs (spin-polarised): from 40 s (14 atoms, 48 k-points) to 67 s (28 atoms, 8 k-points, cell with vacuum) on 4 vCPUs (Intel Xeon), summing to 3.2 min.", "r²SCAN single point with band energies, 3 runs (spin-polarised, cell with vacuum): from 87 s (42 atoms, 24 k-points, bands at 35 k-points) to 2.4 min (112 atoms, 6 k-points, bands at 12 k-points) on 16 vCPUs (AMD EPYC), summing to 5.7 min.", "r²SCAN single point with band energies (14 atoms, 30 k-points, bands at 1 k-point, spin-polarised): 29 s on 4 vCPUs (Intel Xeon).", "HSE06 single point with band energies (14 atoms, 30 k-points, bands at 2 k-points, spin-polarised): 35 s on 16 vCPUs (Intel Xeon).", "HSE06 single point, 3 runs (spin-polarised, cell with vacuum): from 90 s (28 atoms, 8 k-points) to 8.3 min (56 atoms, 4 k-points) on 16 vCPUs (Intel Xeon), summing to 15 min.", "Together these used 13 vCPU-hours.", "These runs were for 3 cuts of its faces together."]}}